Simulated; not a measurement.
{"formula": "Sc4GeSbTe2", "space_group": "P2/m", "property": "Mössbauer parameters", "of": {"nucleus": "121Sb"}, "method": {"name": "r²SCAN", "program": "dft", "known_error": "In our tests its isomer shifts missed 16 measured ones by 0.5 mm/s on average, and its quadrupole couplings missed 83 measured ones of various elements, three of them Sb's, by 10% in the median."}, "notes": ["The parameters are for atoms at rest. Velocities are for the γ ray of 37.13 keV. The coupling is eQVzz, for the ground level's tabulated quadrupole moment Q of −543 mb (Stone, IAEA, INDC(NDS)-0833, 2021).", "The isomer shift is against InSb, from the density at the nucleus by a straight line that is fitted to the measured shifts of 16 sites. In our tests that line put InSb itself at +0.47 mm/s, and not at zero. How well it ranks similar crystals hasn't been tested.", "Spin–orbit coupling is left out, which can move the gradients at and beside Sb and Te. In our tests it moved some heavy elements' by next to nothing, and Bi's in Bi₂Se₃ by over half."], "structure": {"cell": {"a": 7.105, "b": 4.087, "c": 7.146, "beta": 109.22}, "sites": [["Sc", "2m", 0.2415, 0, 0.7719], ["Sc", "2n", 0.2274, 0.5, 0.2216], ["Ge", "1a", 0, 0, 0], ["Sb", "1e", 0.5, 0.5, 0], ["Te", "1f", 0, 0.5, 0.5], ["Te", "1g", 0.5, 0, 0.5]], "relaxed_in": "r²SCAN", "starting_structure": "a calculated one from the Alexandria database"}, "values": {"sites": {"Sb": {"isomer_shift_mm_per_s": 1.48, "quadrupole_coupling_mm_per_s": 0.33, "Vzz_1e21_V_per_m2": -0.74, "asymmetry": 0.53, "Vzz_axis": "towards a neighbouring Sc"}}}, "ground_state": {"method": "r²SCAN", "program": "dft", "energy_above_hull_meV_per_atom": 15, "magnetic_order": "none"}, "notes_on_the_results": {"notes": ["By Löwdin's projections, Sb's valence shell holds 1.58 s and 4.11 p electrons, of which the p orbital along the axis of Vzz holds 1.37 electrons, and the two across it 1.37 each on average. These counts move charge from anions to cations, so they compare only between sites with like neighbours, and to about 0.03 electron. In our tests an imbalance of under 0.2 electron followed the gradient poorly. In a few test crystals an s electron was worth about −19 mm/s of shift, and a p electron +1."]}, "run_times": {"this_property": ["r²SCAN single point with electric field gradients, 2 runs (8 atoms): 22 s (960 k-points) and 34 s (1,920 k-points) on 16 vCPUs (AMD EPYC).", "r²SCAN single point (8 atoms, 420 k-points): 14 s on 16 vCPUs (AMD EPYC).", "Together these used 19 vCPU-minutes."]}}